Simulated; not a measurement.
{"formula": "Ag3RuF8", "space_group": "C222", "property": "orbital make-up of the electronic states", "method": {"name": "r²SCAN, with Löwdin's projections of the states", "program": "our DFT code", "known_error": "In our tests on 61 crystals, our DFT code and VASP agreed within 0.05 eV on a centre and 1 point on a share nine times in ten, but another choice of orbitals often changes a share by 10 to 60% of itself, and typically moves a centre by 0.1 eV, or by 0.3 for an early metal's d and 0.7 for a metal's p."}, "notes": ["Our DFT code projects the states on free atoms' orbitals, made orthogonal by Löwdin's method, and our own script averages over energy, so counts and shares are approximate.", "A shell's centre is the mean energy of the middle 80% of its filled states, over all its element's atoms, and its marks are the means around their 10% and 90% points. Its count includes its share of the bonds, so a formally empty shell has one too.", "What a shell has below the lowest energy that is counted, as in the 2s bands of N, O and F, is left out, so its count can be short.", "Energies are from the Fermi level, and states are counted down to −12 eV. A shell may have gaps between its marks, so its centre is a mean and needn't be a level. Weight in a distant band can pull a mark far out, and the centre too.", "Densities of states are of both spins, and are converged to about 5%, except beside narrow peaks and in dips. Those at the Fermi level are averaged over about 0.1 eV, so beside a steep edge they take in its tail.", "The rest of the states lies in shells that aren't named, such as most elements' outer s, or in no orbital, as between the atoms. Most metals' empty p shells aren't projected on, so their neighbours' counts and shares take in part of that weight.", "The remaining notes are on the crystal's structure and ground state.", "Without a U, r²SCAN can turn an insulating oxide or halide with moments into a metal.", "r²SCAN can give a metal moments that are too large, or that the real one lacks, and can choose the wrong order."], "caution": "The crystal's structure or ground state is in some doubt; see the notes after the results.", "structure": {"cell": {"a": 5.62, "b": 10.863, "c": 7.105}, "sites": [["Ag", "2a", 0, 0, 0], ["Ag", "4k", 0.25, 0.25, 0.7648], ["Ru", "2d", 0, 0, 0.5], ["F", "4g", 0, 0.1938, 0], ["F", "4h", 0, 0.1752, 0.5], ["F", "8l", 0.2317, 0.0069, 0.6939]], "relaxed_in": "r²SCAN", "starting_structure": "a calculated one from the Alexandria database"}, "values": {"filled_shells": {"Ag 4d": {"electrons_per_atom": 9.8, "centre_eV": -1.75, "lower_mark_eV": -3.7, "upper_mark_eV": -0.9}, "Ru 4d": {"electrons_per_atom": 5.4, "centre_eV": -5.12, "lower_mark_eV": -7.7, "upper_mark_eV": -1.2}, "F 2p": {"electrons_per_atom": 5.6, "centre_eV": -4.85, "lower_mark_eV": -7.0, "upper_mark_eV": -2.5}}, "states_at_the_fermi_level_per_eV_per_atom": 0.14, "mean_states_per_eV_per_atom_in_ranges_from_the_fermi_level": {"−1.5 to 0 eV": 0.7, "−0.3 to 0 eV": 0.35, "0 to 0.3 eV": 0.51, "0 to 1.5 eV": 0.17}, "shares_at_the_fermi_level_percent": {"Ag 4d": 37, "Ru 4d": 32, "F 2p": 29, "the rest": 3}, "states_at_the_fermi_level_per_eV_per_atom_of_its_element": {"Ag 4d": 0.2, "Ru 4d": 0.52, "F 2p": 0.059}}, "ground_state": {"method": "r²SCAN", "program": "our DFT code", "energy_above_hull_meV_per_atom": 80, "magnetic_order": "antiferromagnetic"}, "notes_on_the_results": {"notes": ["Within 1.5 eV of the Fermi level the density of states, per eV and atom and averaged over about 0.1 eV, is highest (1.93) at −1.35 eV. It stays above half of that from −2.23 to −1.18 eV, which reaches beyond those 1.5 eV. Within 1.5 eV of the Fermi level it is lowest (0.000) at +1.35 eV.", "The remaining notes are on the crystal's structure and ground state.", "The ground state leaves out spin–orbit coupling, which is strong on Ru, and can change or remove the moments, and with them the order and any gap."]}, "run_times": {"this_property": ["Our DFT code, r²SCAN single point with density of states (24 atoms, 140 k-points, 720-point k-mesh for the density of states, spin-polarised): 10 min on 16 vCPUs (AMD EPYC)."]}}